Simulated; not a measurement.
{"formula": "MgCd4Se5", "space_group": "I-4", "property": "effective masses", "method": {"name": "r²SCAN+rVV10 without spin–orbit coupling or phonons, as the bare bands' conductivity masses, averaged over each edge's carriers at 300 K", "program": "The DFT code and BoltzTraP2 26.3.1", "known_error": "In our tests against HSE06 with spin–orbit coupling, r²SCAN's mean masses were 8% off for the electrons of 12 semiconductors and 13% off for the holes of nine, which were mostly too light."}, "notes": ["A carrier's mass is the harmonic mean over directions.", "The distance to the next band is the least at one k-point, among the states within 0.1 eV of the edge.", "Spin–orbit coupling splits a degenerate valence top, and can make the holes' density-of-states mass lighter.", "The remaining notes are on the crystal's structure and ground state.", "The gap in r²SCAN+rVV10 is typically 20 to 30% too narrow, by our tests."], "values": {"electron_mass_mₑ": 0.14, "electron_masses_by_direction_mₑ": {"in the ab plane": 0.14, "along c": 0.14}, "electron_density_of_states_mass_mₑ": 0.13, "effective_density_of_conduction_states_at_300_K_per_cm3": 1.2e+18, "conduction_bottom_at": "Γ", "distance_to_the_next_conduction_band_eV": 3.41, "hole_mass_mₑ": 0.87, "hole_masses_by_direction_mₑ": {"in the ab plane": 0.87, "along c": 0.87}, "hole_density_of_states_mass_mₑ": 2.3, "effective_density_of_valence_states_at_300_K_per_cm3": 8.9e+19, "valence_top_at": "Γ", "distance_to_the_next_valence_band_eV": 0.0}, "structure": {"cell": {"a": 9.589, "c": 6.065}, "sites": [["Mg", "2a", 0, 0, 0], ["Cd", "8g", 0.1003, 0.2984, 0.5008], ["Se", "2c", 0, 0.5, 0.25], ["Se", "8g", 0.0973, 0.8044, 0.757]], "relaxed_in": "r²SCAN+rVV10", "starting_structure": "a calculated one, made by putting other elements into a structure from the Materials Project or the Crystallography Open Database and relaxing it with the learned potential PET-OMat"}, "ground_state": {"method": "r²SCAN+rVV10", "program": "dft", "energy_above_hull_meV_per_atom": 6, "magnetic_order": "none"}, "notes_on_the_results": {"notes": ["Two bands meet at the valence top."]}, "run_times": {"this_property": ["r²SCAN+rVV10 single point with band energies (10 atoms, 32 k-points, bands at 31 k-points): 12 s on 4 vCPUs (AMD EPYC).", "r²SCAN+rVV10 single point with band energies, 5 runs (10 atoms, 32 k-points): from 19 s (bands at 265 k-points) to 25 s (bands at 320 k-points) on 16 vCPUs (AMD EPYC), summing to 1.8 min.", "BoltzTraP2, band interpolation and Boltzmann transport (10 atoms, 4 bands, 705 irreducible k-points): 15 s on 4 vCPUs (AMD EPYC).", "Together these used 30 vCPU-minutes."]}}